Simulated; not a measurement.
{"material": "CuZn(110) on SiC(10−10) (4H structure)", "family": "metal films on covalent crystals", "design": {"metal": "CuZn(110)", "substrate": "4H-SiC(10-10)"}, "interface": "CuZn(110) on SiC(10−10) (4H structure)", "metal_structure": "caesium chloride", "model": "A clean film on a clean face, at 0 K. It is strained to a common cell with at least six of its atoms to a layer, and never to a smaller one or a multiple of that, even where the two lattices match, so it usually meets the face at many different sites. The work of adhesion is the work to part them, or twice the metal's surface energy if that is less. The contact angle follows from it by the Young–Dupré equation.", "method": "r²SCAN+rVV10 with PAW at 450 eV, in the DFT code. The learned potential PET-MAD searched for the face's reconstruction and the film's placing, and DFT relaxed the lowest that it found, with the ceramic's lower half held and the film's outer layers rigid. There is no dipole correction. Each material's crystal and surface energy, and an insulator's band edges, were calculated once beforehand, and aren't among this design's timed runs.", "check_against_measurements": {"summary": "This method failed its check. The work of adhesion was compared with published wetting, mostly read at second hand. Nearly all is of liquid drops, whose works were divided by 0.78, the median ratio of the liquids' measured tensions to the calculated surface energies. On 27 pairs, changes were 0.65 J/m² off, where 0.45 was allowed and predicting none gives 0.61, and the values were 0.7 J/m² too high on average, perhaps because the measured faces were oxidised. Changes of metal on one crystal were 0.44 off, against 0.70, and changes of crystal 0.92, against 0.36. The angle was not scored, and the height and the barrier are unchecked. Only six of the listed crystals were compared, and no film of Sb, Bi or a compound.", "properties": {}}, "warnings": ["The film is perfectly ordered, and none of its elements is let gather at a face. Its contact angle is only formal."], "work_of_adhesion_J_per_m2": 2.6, "work_to_part_J_per_m2": 2.6, "work_to_part_before_sides_relax_J_per_m2": 3.55, "work_to_part_by_PET_MAD_J_per_m2": 2.36, "given_back_as_sides_relax_J_per_m2": {"film": 0.44, "ceramic": 0.51}, "contact_angle_degrees": 52, "metal_surface_energy_J_per_m2": 1.61, "ceramic_surface_energy_mean_of_both_faces_J_per_m2": 3.38, "first_layer_above_highest_ceramic_atom_angstrom": 1.61, "first_layer_to_nearest_ceramic_atom": {"Cu–Si": {"least_angstrom": 2.25, "mean_angstrom": 2.59, "film_atoms": 10, "film_atoms_near_the_least": 6, "near_means_within_angstrom": 0.35}, "Cu–C": {"least_angstrom": 2.02, "mean_angstrom": 2.55, "film_atoms": 10, "film_atoms_near_the_least": 6, "near_means_within_angstrom": 0.35}, "Zn–Si": {"least_angstrom": 2.49, "mean_angstrom": 2.78, "film_atoms": 10, "film_atoms_near_the_least": 7, "near_means_within_angstrom": 0.35}, "Zn–C": {"least_angstrom": 2.02, "mean_angstrom": 2.66, "film_atoms": 10, "film_atoms_near_the_least": 4, "near_means_within_angstrom": 0.35}}, "in_the_top_angstrom_of_a_cell_of_the_bare_face": "3 C and 3 Si", "area_angstrom2": 123.8, "film_principal_strains": [0.0457, -0.0088], "angle_as_laid_between_film_shortest_in_plane_bond_and_face_shortest_repeat_degrees": 37.1, "k_mesh": [3, 2, 1], "electron_barrier_with_HSE06_edges_eV": 1.76, "ceramic_HSE06_gap_on_its_mesh_eV": 3.14, "barrier_range_over_the_middle_atoms_eV": 0.77, "barrier_definition": "The bulk's HSE06 conduction edge, lined up on the electrostatic potential at the slab's middle atoms, less the slab's r²SCAN+rVV10 Fermi level. The range is the span of those atoms' line-ups. That span is between single sites of a thin, relaxed slab, and isn't the mean's error. In 173 test designs the innermost atoms alone moved the mean by at most about 0.25 eV.", "bulk_HSE06_and_r2SCAN_edges_seconds_on_16_CPUs": 20, "crystals": ["SiC is indexed in P63mc, with a = 3.075 Å, c = 10.067 Å, as DFT relaxed it. It started from the Materials Project's entry mp-11714, which PET-MAD relaxed first.", "CuZn is indexed in Pm-3m, with a = 2.906 Å, as DFT relaxed it. It started from the Crystallography Open Database's entry 9008814, which PET-MAD relaxed first."], "structure_relaxed_by_PET_MAD": {"cell_angstrom": [[3.075, 10.067, 0.0], [-12.299, 0.0, 0.0], [0.0, 0.0, 28.525]], "elements": ["Si", "Si", "Si", "Si", "C", "C", "C", "C", "Si", "Si", "Si", "Si", "Si", "Si", "Si", "Si", "C", "C", "C", "C", "C", "C", "C", "C", "Si", "Si", "Si", "Si", "C", "C", "C", "C", "Si", "Si", "Si", "Si", "C", "C", "C", "C", "Si", "Si", "Si", "Si", "Si", "Si", "Si", "Si", "C", "C", "C", "C", "C", "C", "C", "C", "Si", "Si", "Si", "Si", "C", "C", "C", "C", "Si", "Si", "Si", "Si", "C", "C", "C", "C", "Si", "Si", "Si", "Si", "Si", "Si", "Si", "Si", "C", "C", "C", "C", "C", "C", "C", "C", "Si", "Si", "Si", "Si", "C", "C", "C", "C", "Si", "Si", "Si", "Si", "C", "C", "C", "C", "Si", "Si", "Si", "Si", "Si", "Si", "Si", "Si", "C", "C", "C", "C", "C", "C", "C", "C", "Si", "Si", "Si", "Si", "C", "C", "C", "C", "Zn", "Zn", "Zn", "Zn", "Zn", "Zn", "Zn", "Zn", "Zn", "Zn", "Cu", "Cu", "Cu", "Cu", "Cu", "Cu", "Cu", "Cu", "Cu", "Cu", "Zn", "Zn", "Zn", "Zn", "Zn", "Zn", "Zn", "Zn", "Zn", "Zn", "Cu", "Cu", "Cu", "Cu", "Cu", "Cu", "Cu", "Cu", "Cu", "Cu", "Zn", "Zn", "Zn", "Zn", "Zn", "Zn", "Zn", "Zn", "Zn", "Zn", "Cu", "Cu", "Cu", "Cu", "Cu", "Cu", "Cu", "Cu", "Cu", "Cu", "Zn", "Zn", "Zn", "Zn", "Zn", "Zn", "Zn", "Zn", "Zn", "Zn", "Cu", "Cu", "Cu", "Cu", "Cu", "Cu", "Cu", "Cu", "Cu", "Cu"], "positions_angstrom": [[-7.687, 7.661, 5.551], [-4.612, 7.661, 5.551], [-1.537, 7.661, 5.551], [1.537, 7.661, 5.551], [-7.687, 9.376, 5.5], [-4.612, 9.376, 5.5], [-1.537, 9.376, 5.5], [1.537, 9.376, 5.5], [-9.224, 0.084, 6.136], [-6.15, 0.084, 6.136], [-3.075, 0.084, 6.136], [-0.0, 0.084, 6.136], [-9.224, 4.964, 6.415], [-6.149, 4.964, 6.415], [-3.074, 4.964, 6.415], [0.0, 4.964, 6.415], [-9.224, 1.916, 6.32], [-6.149, 1.916, 6.32], [-3.074, 1.916, 6.32], [0.0, 1.916, 6.32], [-9.224, 6.797, 6.117], [-6.149, 6.797, 6.117], [-3.075, 6.797, 6.117], [0.0, 6.797, 6.117], [-7.686, 2.467, 7.105], [-4.612, 2.467, 7.105], [-1.537, 2.467, 7.105], [-10.761, 2.467, 7.105], [-7.687, 4.372, 7.177], [-4.612, 4.372, 7.177], [-1.537, 4.372, 7.177], [-10.761, 4.372, 7.177], [-9.224, 7.592, 8.034], [-6.149, 7.592, 8.034], [-3.075, 7.592, 8.034], [-0.0, 7.592, 8.034], [-9.224, 9.459, 8.021], [-6.149, 9.459, 8.021], [-3.075, 9.459, 8.021], [0.0, 9.459, 8.021], [-7.687, 0.012, 8.9], [-4.612, 0.012, 8.9], [-1.537, 0.012, 8.9], [-10.762, 0.012, 8.9], [-7.687, 5.043, 8.969], [-4.612, 5.043, 8.969], [-1.537, 5.043, 8.969], [1.537, 5.043, 8.969], [-7.687, 1.894, 8.959], [-4.612, 1.894, 8.959], [-1.537, 1.894, 8.959], [-10.762, 1.894, 8.959], [-7.687, 6.922, 8.884], [-4.612, 6.922, 8.884], [-1.537, 6.922, 8.884], [1.537, 6.922, 8.884], [-9.224, 2.517, 9.816], [-6.149, 2.517, 9.816], [-3.075, 2.517, 9.816], [0.0, 2.517, 9.816], [-9.224, 4.41, 9.816], [-6.149, 4.41, 9.816], [-3.075, 4.41, 9.816], [-0.0, 4.41, 9.816], [-7.676, 7.573, 10.71], [-4.614, 7.571, 10.727], [-1.539, 7.572, 10.72], [1.539, 7.571, 10.712], [-7.685, 9.453, 10.71], [-4.618, 9.451, 10.71], [-1.533, 9.453, 10.707], [1.539, 9.451, 10.701], [-9.228, 0.0, 11.613], [-6.152, 0.006, 11.586], [-3.065, 0.003, 11.596], [-0.002, 0.005, 11.592], [-9.221, 5.049, 11.602], [-6.154, 5.054, 11.613], [-3.076, 5.054, 11.607], [0.003, 5.05, 11.612], [-9.224, 1.888, 11.592], [-6.149, 1.894, 11.586], [-3.071, 1.894, 11.595], [-0.002, 1.895, 11.597], [-9.211, 6.93, 11.568], [-6.15, 6.938, 11.615], [-3.074, 6.934, 11.61], [-0.001, 6.932, 11.596], [-7.688, 2.536, 12.44], [-4.615, 2.531, 12.44], [-1.539, 2.538, 12.449], [-10.757, 2.531, 12.444], [-7.695, 4.422, 12.48], [-4.61, 4.419, 12.471], [-1.541, 4.435, 12.492], [-10.752, 4.41, 12.475], [-6.16, 7.54, 13.478], [-3.086, 7.554, 13.453], [0.012, 7.544, 13.428], [-9.197, 7.532, 13.382], [-6.165, 9.443, 13.44], [-3.08, 9.443, 13.374], [0.021, 9.435, 13.395], [-9.229, 9.434, 13.381], [-4.603, 10.07, 14.279], [-1.531, 10.028, 14.253], [1.551, 10.03, 14.332], [-7.725, 10.063, 14.312], [-7.696, 5.064, 14.288], [-4.622, 5.076, 14.26], [-1.54, 5.102, 14.294], [1.56, 5.052, 14.272], [-7.68, 1.88, 14.188], [-4.606, 1.858, 14.212], [-1.541, 1.87, 14.235], [-10.772, 1.888, 14.223], [-7.705, 6.91, 14.312], [-4.614, 6.93, 14.314], [-1.531, 6.974, 14.331], [1.569, 6.891, 14.181], [-9.215, 2.515, 15.056], [-6.147, 2.547, 15.035], [-3.079, 2.571, 14.993], [-0.014, 2.618, 14.978], [-9.216, 4.374, 15.164], [-6.148, 4.392, 15.058], [-3.088, 4.428, 15.127], [-0.002, 4.446, 15.075], [-7.968, 11.832, 16.978], [-6.608, 9.275, 16.803], [-10.715, 11.744, 17.071], [-10.235, 7.466, 16.029], [-5.028, 13.953, 17.03], [-13.521, 10.704, 16.82], [-12.422, 6.44, 16.885], [-16.047, 9.757, 16.71], [-12.061, 15.975, 16.743], [-14.931, 15.115, 16.922], [-7.09, 15.183, 16.96], [-5.601, 11.475, 17.086], [-9.452, 13.958, 17.031], [-8.999, 9.574, 16.474], [-7.696, 7.204, 16.34], [-12.672, 13.532, 17.052], [-11.448, 9.383, 16.832], [-15.423, 12.225, 17.276], [-13.914, 8.239, 16.042], [-17.072, 7.529, 16.263], [-8.482, 15.027, 19.004], [-7.244, 10.686, 19.023], [-11.228, 13.779, 18.969], [-9.961, 9.827, 18.894], [-5.611, 15.836, 18.862], [-13.912, 12.794, 19.023], [-12.855, 8.578, 18.787], [-16.826, 11.86, 19.139], [-15.583, 7.786, 18.625], [-18.293, 6.908, 18.655], [-6.666, 13.307, 18.856], [-17.451, 9.367, 18.846], [-9.196, 12.395, 19.022], [-8.078, 8.213, 18.753], [-15.937, 14.291, 19.008], [-12.124, 11.018, 18.94], [-10.572, 7.368, 18.473], [-14.81, 10.26, 18.948], [-13.75, 6.168, 18.908], [-13.289, 15.314, 18.868], [-7.907, 12.907, 20.97], [-6.677, 8.88, 20.97], [-10.674, 11.9, 20.97], [-9.444, 7.874, 20.97], [-5.14, 13.914, 20.97], [-13.441, 10.894, 20.97], [-12.211, 6.867, 20.97], [-16.208, 9.887, 20.97], [-11.904, 15.927, 20.97], [-14.671, 14.92, 20.97], [-7.138, 15.424, 20.97], [-5.908, 11.397, 20.97], [-9.905, 14.417, 20.97], [-8.675, 10.39, 20.97], [-7.445, 6.364, 20.97], [-12.672, 13.41, 20.97], [-11.443, 9.384, 20.97], [-15.44, 12.404, 20.97], [-14.21, 8.377, 20.97], [-16.977, 7.37, 20.97], [-8.522, 14.92, 23.025], [-7.292, 10.894, 23.025], [-11.289, 13.914, 23.025], [-10.059, 9.887, 23.025], [-5.754, 15.927, 23.025], [-14.056, 12.907, 23.025], [-12.826, 8.88, 23.025], [-16.823, 11.9, 23.025], [-15.594, 7.874, 23.025], [-18.361, 6.867, 23.025], [-6.523, 13.41, 23.025], [-17.592, 9.384, 23.025], [-9.29, 12.404, 23.025], [-8.06, 8.377, 23.025], [-16.055, 14.417, 23.025], [-12.058, 11.397, 23.025], [-10.828, 7.37, 23.025], [-14.825, 10.39, 23.025], [-13.595, 6.364, 23.025], [-13.287, 15.424, 23.025]]}, "structure_relaxed_by_DFT": {"cell_angstrom": [[3.075, 10.067, 0.0], [-12.299, 0.0, 0.0], [0.0, 0.0, 28.525]], "elements": ["Si", "Si", "Si", "Si", "C", "C", "C", "C", "Si", "Si", "Si", "Si", "Si", "Si", "Si", "Si", "C", "C", "C", "C", "C", "C", "C", "C", "Si", "Si", "Si", "Si", "C", "C", "C", "C", "Si", "Si", "Si", "Si", "C", "C", "C", "C", "Si", "Si", "Si", "Si", "Si", "Si", "Si", "Si", "C", "C", "C", "C", "C", "C", "C", "C", "Si", "Si", "Si", "Si", "C", "C", "C", "C", "Si", "Si", "Si", "Si", "C", "C", "C", "C", "Si", "Si", "Si", "Si", "Si", "Si", "Si", "Si", "C", "C", "C", "C", "C", "C", "C", "C", "Si", "Si", "Si", "Si", "C", "C", "C", "C", "Si", "Si", "Si", "Si", "C", "C", "C", "C", "Si", "Si", "Si", "Si", "Si", "Si", "Si", "Si", "C", "C", "C", "C", "C", "C", "C", "C", "Si", "Si", "Si", "Si", "C", "C", "C", "C", "Zn", "Zn", "Zn", "Zn", "Zn", "Zn", "Zn", "Zn", "Zn", "Zn", "Cu", "Cu", "Cu", "Cu", "Cu", "Cu", "Cu", "Cu", "Cu", "Cu", "Zn", "Zn", "Zn", "Zn", "Zn", "Zn", "Zn", "Zn", "Zn", "Zn", "Cu", "Cu", "Cu", "Cu", "Cu", "Cu", "Cu", "Cu", "Cu", "Cu", "Zn", "Zn", "Zn", "Zn", "Zn", "Zn", "Zn", "Zn", "Zn", "Zn", "Cu", "Cu", "Cu", "Cu", "Cu", "Cu", "Cu", "Cu", "Cu", "Cu", "Zn", "Zn", "Zn", "Zn", "Zn", "Zn", "Zn", "Zn", "Zn", "Zn", "Cu", "Cu", "Cu", "Cu", "Cu", "Cu", "Cu", "Cu", "Cu", "Cu"], "positions_angstrom": [[-7.687, 7.661, 5.551], [-4.612, 7.661, 5.551], [-1.537, 7.661, 5.551], [1.537, 7.661, 5.551], [-7.687, 9.376, 5.5], [-4.612, 9.376, 5.5], [-1.537, 9.376, 5.5], [1.537, 9.376, 5.5], [-9.224, 0.084, 6.136], [-6.15, 0.084, 6.136], [-3.075, 0.084, 6.136], [-0.0, 0.084, 6.136], [-9.224, 4.964, 6.415], [-6.149, 4.964, 6.415], [-3.074, 4.964, 6.415], [0.0, 4.964, 6.415], [-9.224, 1.916, 6.32], [-6.149, 1.916, 6.32], [-3.074, 1.916, 6.32], [0.0, 1.916, 6.32], [-9.224, 6.797, 6.117], [-6.149, 6.797, 6.117], [-3.075, 6.797, 6.117], [0.0, 6.797, 6.117], [-7.686, 2.467, 7.105], [-4.612, 2.467, 7.105], [-1.537, 2.467, 7.105], [-10.761, 2.467, 7.105], [-7.687, 4.372, 7.177], [-4.612, 4.372, 7.177], [-1.537, 4.372, 7.177], [-10.761, 4.372, 7.177], [-9.224, 7.592, 8.034], [-6.149, 7.592, 8.034], [-3.075, 7.592, 8.034], [0.0, 7.592, 8.034], [-9.224, 9.459, 8.021], [-6.149, 9.459, 8.021], [-3.075, 9.459, 8.021], [0.0, 9.459, 8.021], [-7.687, 0.012, 8.9], [-4.612, 0.012, 8.9], [-1.537, 0.012, 8.9], [-10.762, 0.012, 8.9], [-7.687, 5.043, 8.969], [-4.612, 5.043, 8.969], [-1.537, 5.043, 8.969], [1.537, 5.043, 8.969], [-7.687, 1.894, 8.959], [-4.612, 1.894, 8.959], [-1.537, 1.894, 8.959], [-10.762, 1.894, 8.959], [-7.687, 6.922, 8.884], [-4.612, 6.922, 8.884], [-1.537, 6.922, 8.884], [1.537, 6.922, 8.884], [-9.224, 2.517, 9.816], [-6.149, 2.517, 9.816], [-3.075, 2.517, 9.816], [0.0, 2.517, 9.816], [-9.224, 4.41, 9.816], [-6.149, 4.41, 9.816], [-3.075, 4.41, 9.816], [0.0, 4.41, 9.816], [-7.68, 7.568, 10.705], [-4.616, 7.566, 10.719], [-1.539, 7.567, 10.714], [1.538, 7.566, 10.708], [-7.688, 9.448, 10.707], [-4.619, 9.445, 10.707], [-1.533, 9.447, 10.705], [1.538, 9.446, 10.698], [-9.231, -0.005, 11.606], [-6.153, 0.0, 11.58], [-3.065, -0.003, 11.594], [-0.004, -0.0, 11.59], [-9.221, 5.043, 11.596], [-6.156, 5.046, 11.607], [-3.078, 5.048, 11.602], [0.002, 5.046, 11.608], [-9.226, 1.881, 11.588], [-6.15, 1.886, 11.583], [-3.071, 1.887, 11.591], [-0.003, 1.89, 11.593], [-9.215, 6.923, 11.562], [-6.153, 6.929, 11.603], [-3.076, 6.927, 11.597], [-0.002, 6.926, 11.592], [-7.69, 2.524, 12.438], [-4.615, 2.519, 12.436], [-1.539, 2.53, 12.445], [-10.757, 2.525, 12.437], [-7.696, 4.409, 12.471], [-4.612, 4.407, 12.465], [-1.544, 4.426, 12.485], [-10.753, 4.405, 12.468], [-6.163, 7.529, 13.456], [-3.09, 7.546, 13.432], [0.008, 7.54, 13.425], [-9.202, 7.525, 13.374], [-6.168, 9.429, 13.425], [-3.082, 9.433, 13.362], [0.019, 9.427, 13.389], [-9.235, 9.423, 13.374], [-4.605, 10.06, 14.26], [-1.533, 10.015, 14.248], [1.546, 10.019, 14.331], [-7.729, 10.051, 14.3], [-7.699, 5.054, 14.272], [-4.627, 5.064, 14.251], [-1.542, 5.094, 14.283], [1.562, 5.045, 14.262], [-7.685, 1.867, 14.186], [-4.608, 1.845, 14.206], [-1.541, 1.854, 14.228], [-10.77, 1.872, 14.208], [-7.706, 6.896, 14.288], [-4.619, 6.915, 14.287], [-1.541, 6.965, 14.31], [1.567, 6.885, 14.184], [-9.22, 2.499, 15.06], [-6.15, 2.526, 15.036], [-3.08, 2.558, 14.985], [-0.013, 2.602, 14.963], [-9.217, 4.366, 15.149], [-6.155, 4.378, 15.051], [-3.092, 4.414, 15.113], [-0.003, 4.421, 15.042], [-8.014, 11.918, 16.995], [-6.542, 9.349, 16.733], [-10.716, 11.774, 17.068], [-10.155, 7.462, 16.031], [-5.021, 14.014, 16.992], [-13.551, 10.648, 16.811], [-12.382, 6.577, 16.933], [-16.13, 9.814, 16.707], [-12.027, 15.933, 16.73], [-14.93, 15.177, 16.894], [-7.128, 15.171, 16.932], [-5.658, 11.586, 17.13], [-9.5, 14.057, 17.001], [-8.943, 9.59, 16.485], [-7.606, 7.228, 16.31], [-12.702, 13.506, 17.041], [-11.411, 9.391, 16.784], [-15.421, 12.238, 17.262], [-14.019, 8.22, 16.05], [-17.028, 7.52, 16.242], [-8.491, 15.062, 18.981], [-7.261, 10.722, 18.997], [-11.247, 13.818, 18.938], [-9.969, 9.888, 18.876], [-5.604, 15.867, 18.824], [-13.925, 12.802, 19.007], [-12.842, 8.609, 18.751], [-16.811, 11.874, 19.126], [-15.599, 7.814, 18.528], [-18.318, 6.932, 18.652], [-6.652, 13.351, 18.86], [-17.481, 9.385, 18.849], [-9.221, 12.462, 19.01], [-8.082, 8.271, 18.687], [-15.937, 14.304, 18.977], [-12.138, 11.048, 18.9], [-10.551, 7.416, 18.518], [-14.818, 10.264, 18.939], [-13.765, 6.213, 18.899], [-13.304, 15.336, 18.845], [-7.901, 12.903, 20.93], [-6.671, 8.876, 20.93], [-10.668, 11.896, 20.93], [-9.439, 7.869, 20.93], [-5.134, 13.909, 20.93], [-13.436, 10.889, 20.93], [-12.206, 6.863, 20.93], [-16.203, 9.883, 20.93], [-11.898, 15.923, 20.93], [-14.666, 14.916, 20.93], [-7.132, 15.419, 20.93], [-5.903, 11.393, 20.93], [-9.9, 14.413, 20.93], [-8.67, 10.386, 20.93], [-7.44, 6.359, 20.93], [-12.667, 13.406, 20.93], [-11.437, 9.379, 20.93], [-15.434, 12.399, 20.93], [-14.204, 8.373, 20.93], [-16.972, 7.366, 20.93], [-8.516, 14.916, 22.984], [-7.286, 10.889, 22.984], [-11.283, 13.909, 22.984], [-10.054, 9.883, 22.984], [-5.749, 15.923, 22.984], [-14.051, 12.903, 22.984], [-12.821, 8.876, 22.984], [-16.818, 11.896, 22.984], [-15.588, 7.869, 22.984], [-18.355, 6.863, 22.984], [-6.518, 13.406, 22.985], [-17.586, 9.379, 22.985], [-9.285, 12.399, 22.985], [-8.055, 8.373, 22.985], [-16.049, 14.413, 22.985], [-12.052, 11.393, 22.985], [-10.822, 7.366, 22.985], [-14.819, 10.386, 22.985], [-13.589, 6.36, 22.985], [-13.282, 15.419, 22.985]]}, "run_times": ["search of a film's placings with PET-MAD (208 atoms): 233 s on 16 vCPUs (AMD EPYC).", "r²SCAN+rVV10 relaxation of a slab, 5 runs (80 to 208 atoms): 150 to 1,663 s each on 16 vCPUs (Intel Xeon).", "r²SCAN+rVV10 levels of a slab (208 atoms): 171 s on 16 vCPUs (Intel Xeon)."]}